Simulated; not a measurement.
{"formula": "ZnSiN2", "space_group": "Pna2_1", "property": "relaxed structure and ground state", "method": {"name": "r²SCAN+D4", "program": "dft", "in_general": "The crystal is relaxed with density functional theory in a plane-wave PAW code, using r²SCAN+D4, with spin. That is r²SCAN, a meta-GGA functional, with the D4 correction for dispersion forces. DFT starts from a learned potential's guess (PET-MAD or PET-OMat) where that lies near the starting structure, and from the starting structure too where the guess goes far. A few collinear magnetic orders are tried wherever a moment survives, and the relaxation keeps the starting symmetry unless such an order lowers it. All this is at 0 K, for perfectly ordered crystals, without zero-point energy, spin–orbit coupling or a Hubbard U. D4 adds an attraction between pairs of atoms, whose strength goes by their elements, their numbers of neighbours and their estimated charges, and a term for triples. For many elements the pairs' strength can change abruptly with the number of neighbours, which put steps of up to 40 meV per atom in the energies of their measured crystals as we scaled the cells. Such steps turned up with Be, Na, Mg, K, Ca, Cr, Mn, Fe, Co, Ni, Rb, Sr, Tc, Ru, Pd, In, Sn, Cs, Ba, Eu, Re, Os, Tl and Pb, though seldom with some of them. Smaller ones, of up to about 7 meV per atom, also turned up with some of the other elements, most often Mo and W."}, "values": {"volume_Å3_per_atom": 10.19, "density_g_per_cm3": 4.95, "formation_energy_eV_per_atom": -1.03, "band_gap_eV": 3.95, "least_direct_gap_eV": 4.22, "magnetic_order": "none"}, "structure": {"cell": {"a": 5.22, "b": 6.235, "c": 5.008}, "sites": [["Zn", "4a", 0.0835, 0.1245, 0], ["Si", "4a", 0.0729, 0.6251, 0.0008], ["N", "4a", 0.0558, 0.5991, 0.347], ["N", "4a", 0.1073, 0.1516, 0.4051]], "relaxed_in": "r²SCAN+D4", "starting_structure": "a calculated one from the Materials Project", "before_relaxation": {"space_group": "Pna2_1", "cell": {"a": 5.239, "b": 6.252, "c": 5.025}, "sites": [["Zn", "4a", 0.0835, 0.1244, 0], ["Si", "4a", 0.0727, 0.6251, 0.0006], ["N", "4a", 0.0557, 0.5985, 0.3462], ["N", "4a", 0.108, 0.1522, 0.4054]]}}, "notes_on_the_results": {"notes": ["Relaxed ZnSiN₂: space group Pna2_1, 16 atoms in the primitive cell, 10.19 Å³ per atom, 4.95 g/cm³", "Neighbours: Zn has 4 N (1 at 2.02 and 3 at 2.04 Å) [ZnN₄ tetrahedron, angles 105 to 117°]. Si has 4 N (1 at 1.73, 2 at 1.74 and 1 at 1.75 Å) [SiN₄ tetrahedron]. N1 has 2 Si at 1.73 and 1.74 Å (122° apart) and 2 Zn at 2.02 and 2.04 Å. N2 has 2 Si at 1.74 and 1.75 Å (121° apart) and 2 Zn at 2.04 Å. The shortest Zn–Si distance is 2.99 Å, Si–Si 3.04 Å and Zn–Zn 3.04 Å.", "Formation energy: −1.030 eV per atom, from hcp Zn (space group P6_3/mmc), Si (space group Fd-3m) and N₂ molecules.", "Magnetism: no moments survive from a start with parallel spins.", "Band gap (r²SCAN+D4): 3.95 eV, indirect, from the zone-boundary point k = (0, 0.5, 0.5) to Γ. The least direct gap is 4.22 eV, at Γ. Here k is in the reciprocal axes of the conventional cell."]}, "run_times": {"this_calculation": ["r²SCAN+D4 single point, 2 runs (16 atoms): 14 s (72 k-points, spin-polarised) and 19 s (240 k-points) on 4 vCPUs.", "r²SCAN+D4 relaxation (16 atoms, 72 k-points, 5 steps): 11 s on 4 vCPUs (AMD EPYC).", "r²SCAN+D4 single point with band energies (16 atoms, 72 k-points, bands at 90 k-points): 8 s on 16 vCPUs (AMD EPYC).", "r²SCAN+D4 single point with band energies (16 atoms, 72 k-points, bands at 18 k-points): 12 s on 4 vCPUs (AMD EPYC).", "Together these used 5.9 vCPU-minutes."]}}